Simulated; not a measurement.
{"formula": "Mg2Ta2FeCoIr2", "space_group": "P-4m2", "property": "optical response and colour of a metal", "method": {"name": "r²SCAN", "program": "dft", "known_error": "In our tests on 21 metals, its reflectance near 633 nm missed the measured one by 4 percentage points in the median, but by 19 to 28 in copper, TiN and AuAl₂, and in an earlier test by 38 in VN."}, "notes": ["The spectrum is that of independent particles, without local fields or spin–orbit coupling. The free electrons' damping isn't calculated, but taken as 0.1 eV. The transitions between bands are smeared by 0.1 eV, and their lifetimes, which would smooth peaks and dips, are left out.", "A reflectance is a flat surface's at normal incidence, and the colour is that of its mirror reflection in daylight. They and ε are means over polarisations. The film is free-standing and has that mean ε, and the sunlight is AM1.5G. The sphere is far smaller than the wavelength, and a value for a range is a mean over photon energy. The dip is the lowest clear local minimum from 390 to 750 nm, and its place is only rough.", "These are the figures of the magnetic order that is given, and can change much with that order. The plasma energy and colour can be far off if the moments are false.", "The lowest plasmon is taken as the first energy at which ε₁ rises through zero with an ε₂ under 2, or under 5 if that zero is sharp. The strongest peak of energy loss can lie far higher. Over 8 eV ε₁ often grazes zero, so the plasmon can be many eV wide, and another zero could have counted. Its energy hasn't been tested against measurement.", "The remaining notes are on the crystal's structure and ground state.", "r²SCAN puts the magnetic metals Cr, Fe and Co too low in energy beside many of their compounds, so one that has been made can seem unstable, most of all where that element is among its competing phases.", "r²SCAN can give a metal moments that are too large, or that the real one lacks, and can choose the wrong order."], "structure": {"cell": {"a": 4.369, "c": 6.175}, "sites": [["Mg", "2g", 0, 0.5, 0.2521], ["Ta", "2g", 0, 0.5, 0.7529], ["Fe", "1a", 0, 0, 0], ["Co", "1c", 0.5, 0.5, 0.5], ["Ir", "1b", 0.5, 0.5, 0], ["Ir", "1d", 0, 0, 0.5]], "relaxed_in": "r²SCAN", "starting_structure": "a calculated one from the Open Quantum Materials Database"}, "values": {"unscreened_plasma_energy_of_free_electrons_eV": 3.38, "least_unscreened_plasma_energy_over_polarisations_eV": 3.12, "polarisation_of_plasmon_and_onset": "across c", "lowest_plasmon_eV": 16.31, "interband_onset_eV": null, "reflectance_percent": {"450 nm": 49, "550 nm": 48, "633 nm": 47, "650 nm": 46}, "permittivity_at_633_nm": {"ε1": 12, "ε2": 18}, "dip_in_reflectance": {"wavelength_nm": 700, "reflectance_percent": 46}, "interband_ε2": {"0.5 eV": 42, "0.75 eV": 36, "1 eV": 25, "1.25 eV": 18, "1.5 eV": 17, "2 eV": 18, "3 eV": 21, "5 eV": 9.8}, "colour_CIELAB": {"L*": 75, "a*": 0, "b*": -2, "C*": 2}, "sunlight_absorbed_by_an_opaque_piece_percent": 49, "daylight_through_a_10_nm_film_percent": 22, "width_of_hyperbolic_range_eV": 0.0, "absorption_of_a_small_sphere_in_water_um2_per_um3": {"400 to 700 nm": 8.8, "700 to 1350 nm": 5.4}, "mean_interband_ε2_from_800_to_2500_nm": 27}, "ground_state": {"method": "r²SCAN", "program": "dft", "energy_above_hull_meV_per_atom": 63, "magnetic_order": "ferrimagnetic", "kind_of_order_is_decided_in_this_method": false}, "notes_on_the_results": {"notes": ["The free electrons' plasma energy is 3.38 eV (3.5 across c and 3.1 along c). The plasmon is given for light polarised across c, where the crystal conducts best. That polarisation's ε₁ first rises through zero at 1.01 eV, but with an ε₂ of 26 that is too damped to count as a plasmon. The lowest zero that is sharp, or has little loss, is the plasmon at 16.31 eV.", "Up to 8 eV, the mean ε₂ of the transitions between bands has a local peak of 26 at 3.4 eV. For light polarised across c, the ε₂ of the transitions between bands is already over 1 at 0.3 eV, the lowest energy that is looked at, so no onset is given. A clear window, in which it stays under 1 just above the plasmon, is looked for only where the plasmon lies under 5 eV.", "The absorption of a small sphere of it in water has no strong, clear peak between 0.5 and 5 eV, but rises to 55 μm² per μm³ by 5 eV. The sphere's plasmon needs ε₁ near −3.5 and a small ε₂.", "From 0.65 eV to 0.82 eV, ε₁ is negative for one polarisation and positive for another. But to count as hyperbolic it has to be larger in size than ε₂ in both, and no such range is 0.05 eV wide. Within that stretch it comes nearest at 0.73 eV, where ε is −2.0 + 39i across c and 0.73 + 41i along c."]}, "run_times": {"this_property": ["r²SCAN single point with independent-particle optics (8 atoms, 720 k-points, 180-point k-mesh for the optics, 125 bands, k·p interpolation between the k-points, spin-polarised): 2.9 min on 4 vCPUs (AMD EPYC)."]}}